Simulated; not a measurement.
{"formula": "NbRh4Al5", "space_group": "P4/mmm", "property": "Bader charges", "method": {"name": "r²SCAN, with Bader's analysis of the density", "program": "our DFT code", "known_error": "In our tests on over 100 crystals, our DFT code's and VASP's mean charges of an element differed by 0.01 e in the median, and by about 0.3 e at most, in perchlorates, where our DFT code's match a calculation with all the electrons."}, "notes": ["Sites are numbered by element in the order of the structure's list, and are given only where an element's atoms differ by 0.05 e or more.", "A Bader charge is not an oxidation state: in a salt it's usually smaller, and in an alloy it also counts how the atoms share the space.", "Our own script averages the atoms' charges, and gives any maximum of the density on a bond between two like atoms of a non-metal or metalloid to those atoms.", "Electrons between the atoms, as in an electride, count as an atom's unless the density has a maximum there."], "values": {"mean_charges_e": {"Nb": 0.02, "Rh": -2.19, "Al": 1.75}, "charges_of_unlike_sites_e": {"Rh1": -2.3, "Rh2": -2.09, "Al1": 2.1, "Al2": 1.22, "Al3": 2.1}, "mean_basin_volumes_Å3": {"Nb": 18.7, "Rh": 21.9, "Al": 6.6}}, "structure": {"cell": {"a": 2.962, "c": 15.836}, "sites": [["Nb", "1a", 0, 0, 0], ["Rh", "2g", 0, 0, 0.2161], ["Rh", "2g", 0, 0, 0.4056], ["Al", "1d", 0.5, 0.5, 0.5], ["Al", "2h", 0.5, 0.5, 0.1226], ["Al", "2h", 0.5, 0.5, 0.3103]], "relaxed_in": "r²SCAN", "starting_structure": "a calculated one from the Alexandria database"}, "ground_state": {"method": "r²SCAN", "program": "our DFT code", "energy_above_hull_meV_per_atom": 16, "magnetic_order": "none"}, "run_times": {"this_property": ["Our DFT code, r²SCAN single point with Bader charges (10 atoms, 676 k-points): 20 s on 4 vCPUs (AMD EPYC)."]}}